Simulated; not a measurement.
{"formula": "CaZr(SO4)3", "space_group": "R3c", "property": "Pockels effect", "method": {"name": "r²SCAN perturbation theory for χ⁽²⁾, the Raman tensors, the Born charges and the vibrations at Γ, in a clamped cell at 0 K and at low optical frequency", "program": "The DFT code, with our own scripts for combining those by Veithen, Gonze and Ghosez's formula", "known_error": "In our tests on ten bulk crystals with gaps over 1.5 eV in r²SCAN, a main entry was typically 16% from the measured one and 0.6 to 1.3 times it, but three or four times off against films of AlN and GaN, and other entries were rougher."}, "notes": ["r is in Voigt's notation, with x along a and z along c. Symmetry gives the entries that aren't listed, and all change sign in the inverted crystal.", "Each largest value is over all polarisations of the light and directions of the field. The field's sense, which isn't given, is the one that makes r positive, and its parts' signs follow that.", "A field E changes the refractive index n by −n³rE/2.", "The remaining notes are on the crystal's structure and ground state.", "The gap in r²SCAN is typically 20 to 30% too narrow, by our tests."], "structure": {"cell": {"a": 8.993, "c": 23.618}, "sites": [["Ca", "6a", 0, 0, -0.0044], ["Zr", "6a", 0, 0, 0.2075], ["S", "18b", 0.0682, 0.3731, 0.2728], ["O", "18b", 0.0283, 0.2073, 0.5582], ["O", "18b", 0.0747, 0.2132, 0.2585], ["O", "18b", 0.0958, 0.4373, 0.6237], ["O", "18b", 0.1906, 0.4527, 0.3218]], "relaxed_in": "r²SCAN", "starting_structure": "a calculated one from the Materials Project"}, "values": {"largest_r_pm_per_V": 2.26, "largest_n3r_pm_per_V": 8.85, "largest_n3r_over_the_permittivity_along_the_field_pm_per_V": 1.21, "of_the_largest_r": {"light_polarised": "at θ = 83° from z and φ = −30° from x", "field": "at θ = 39° from z and φ = −30° from x", "electrons_part_pm_per_V": 0.75, "ions_part_pm_per_V": 1.51, "clamped_permittivity_along_the_field": 7.31, "vibrations_that_give_most": [{"frequency_cm-1": 289, "part_pm_per_V": 0.55, "kinetic_energy": "69% on O and 28% on Zr"}, {"frequency_cm-1": 297, "part_pm_per_V": 0.38, "kinetic_energy": "68% on O and 22% on Zr"}]}, "r_pm_per_V": {"r13": -1.8, "r22": -1.3, "r33": 1.1, "r51": -0.63}, "electrons_parts_pm_per_V": {"r13": -0.44, "r22": -0.57, "r33": 0.48, "r51": -0.44}, "ions_parts_pm_per_V": {"r13": -1.36, "r22": -0.72, "r33": 0.62, "r51": -0.19}, "refractive_indices_for_light_polarised": {"across c": 1.575, "along c": 1.57}}, "ground_state": {"method": "r²SCAN", "program": "dft", "energy_above_hull_meV_per_atom": 2, "magnetic_order": "none"}, "notes_on_the_results": {"notes": ["The electrons' response keeps r²SCAN's own gap, which is about 4.7 eV on its k-mesh, though a mesh can miss the band edges. The cell is clamped, as above its acoustic resonances, so the part that a piezoelectric strain adds is left out.", "The product n³r is largest for about the same light and field as r.", "The ratio of n³r to the clamped permittivity along the field is largest for about the same light and field as r."]}, "run_times": {"this_property": ["r²SCAN DFPT Raman tensors and χ⁽²⁾ with their ground state (34 atoms, 2×2×2 k-mesh, further k-points of its own for the field's response): 2.9 min on 16 vCPUs (Intel Xeon).", "r²SCAN DFPT Γ-point phonons, permittivity and Born charges with their ground state (34 atoms, 16 k-points, further k-points of its own for the field's response): 83 s on 16 vCPUs (AMD EPYC).", "Together these used 68 vCPU-minutes."]}}